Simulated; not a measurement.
{"material": "amorphous SiO₂/largely crystalline HfO₂ with an oxide layer of 75% Sc and 25% V", "family": "dipole layers between amorphous silica and largely crystalline hafnia", "design": {"dopant": "V", "codopant": "Sc", "share": 75}, "added_cations_1e14_per_cm2": {"Sc": 5.44, "V": 1.81}, "method": "Learned potentials made this structure. NEP89 quenched the two films, and PET-MAD relaxed them, and then, with every mass set to 25 u, melted the middle of the stack at 5000 K, held it at 3200 K for 4.5 ps, cooled it to 1400 K in 9 ps and then to 100 K, and relaxed it. r²SCAN at 500 eV (PAW, Γ point, dipole correction) then relaxed it for up to 12 steps, towards 0.12 eV/Å. Atoms tagged 0 stayed where the potentials put them, and those tagged 2 moved as one body. The undoped stacks' and crystalline oxides' values were calculated beforehand in the DFT code, with the same PAW files. A threshold shift is the vacuum step of a blank, which is the same stack with a layer of HfO₂, less this stack's.", "check_against_measurements": "This method missed its check: for six elements, differences between mean shifts were 0.32 V off, where 0.25 was allowed and predicting no change gives 0.44. That supports a large change's direction, and not its size. The other quantities are unchecked. Measured with Sc alone, in other stacks: −0.05 V for a whole film of its oxide, with fixed charge taken out (Adachi et al., ECS Transactions 11(4), 157, 2007). No measured shift was compared for V.", "limits": "There is no silicon channel, gate metal or fixed charge, and the layer was put at the interface by hand. The potentials have no explicit long-range electrostatics. PET-MAD's energies favour large dipoles more than r²SCAN's do, so it probably exaggerates differences between layers. The slab's free faces can set its gap. The melt's height is fixed by an assumed volume for each oxide, which the added thickness mostly repeats.", "note": "This is one small glass. Its step scatters from glass to glass by 0.6 to 1.2 V, depending on the layer, so only the mean of many is a prediction. A state's shares are as the DFT code divides it among the atoms, and another division would give other shares.", "zero_of_the_shifts": "The blank only adds HfO₂ to HfO₂, which should shift nothing, yet its vacuum step lies 0.26 ± 0.05 V from that of the stack with no layer, for an unknown cause. So the zero of these shifts is unsure by about that much, and those from the blank were mostly more negative than the measured ones. This layer's mean shift is negative from the blank and positive from the stack with no layer, so the calculation doesn't show which way it moves a threshold.", "threshold_shift_of_all_cells_V": {"mean": -0.195, "standard_error": 0.083, "cells": 126, "mean_from_the_stack_with_no_layer": 0.074}, "r2SCAN": {"vacuum_step_hafnia_less_silica_eV": -1.697, "slab_gap_eV": 2.837, "highest_filled_state_shares": {"O": 0.93, "Si": 0.01, "Hf": 0.01, "Sc": 0.04, "V": 0.01}, "lowest_empty_state_shares": {"O": 0.23, "Si": 0.01, "Hf": 0.01, "Sc": 0.05, "V": 0.7}, "threshold_shift_V": 0.309, "largest_force_left_eV_per_angstrom": 1.407, "dopants": {"Sc": {"effective_coordination_number": 4.5, "oxygen_bond_angstrom": 2.05, "share_of_its_oxygens_on_Si": 0.27, "share_of_its_oxygens_on_Hf": 0.59}, "V": {"effective_coordination_number": 4.01, "oxygen_bond_angstrom": 1.728, "share_of_its_oxygens_on_Si": 0.25, "share_of_its_oxygens_on_Hf": 0.38}}, "Si_O_Si_bridges": 45, "oxygens_on_one_Si": 7, "O_O_bonds": 0}, "structure_from_the_learned_potentials": {"cell_angstrom": [10.5, 10.5, 29.0], "elements": "O O O Si O O Si Si O O O O O O Si O O Si Si O O O Si O O Si Si Si Si O O O Si Si O O O O O O O O O Si O Si O O O O O O Si Si Si O Si O Si O Si O O Si O Si Si O O O O O O O Hf O O O Hf O O O Hf O O O O Hf Hf Hf O Hf Hf Hf O Hf Hf O Hf O Hf Hf O O O Hf Hf O O O O O Hf O O O Hf O O O Hf Hf O Hf O Hf Hf O O O O O O O O O Hf O O O O O O O Sc Sc Sc V Sc O O Sc O O Sc O O O O O O V O O O O", "tags": "0010101110110011100001100000111101010111100011001100110001111111000011002121222112111212221121211121112122122111121222122221211111122211222212121111111111111111111111", "positions_angstrom": [[1.993, 1.491, 8.827], [4.124, 2.274, 7.43], [2.003, 9.545, 12.157], [9.264, 4.665, 5.906], [8.82, 8.524, 9.715], [5.684, 2.677, 5.398], [4.958, 10.121, 9.401], [2.839, 4.309, 13.62], [8.327, 0.116, 10.629], [8.797, 4.752, 7.46], [7.235, 8.364, 11.944], [1.107, 5.796, 9.752], [2.145, 7.383, 7.89], [10.11, 0.345, 8.582], [6.271, 4.861, 10.76], [9.891, 8.907, 12.108], [5.533, 3.459, 11.297], [0.971, 0.713, 7.819], [4.201, 2.12, 5.824], [4.209, 0.537, 5.462], [8.827, 8.846, 5.915], [3.589, 3.075, 9.835], [8.78, 10.075, 9.12], [0.707, 1.694, 6.536], [6.186, 9.282, 5.895], [2.077, 8.446, 6.657], [9.853, 7.606, 6.225], [4.667, 9.713, 6.283], [4.62, 2.184, 10.765], [4.521, 8.706, 12.021], [7.687, 4.9, 11.555], [6.621, 4.639, 9.159], [0.854, 7.152, 8.855], [8.957, 3.922, 11.269], [7.365, 2.613, 7.529], [1.16, 6.964, 12.139], [4.688, 10.034, 7.871], [3.486, 9.914, 10.045], [1.064, 4.395, 16.589], [0.927, 8.36, 9.975], [3.958, 1.1, 11.898], [10.065, 7.369, 7.851], [2.804, 2.816, 5.251], [7.881, 3.848, 8.447], [5.482, 1.109, 9.862], [9.006, 2.284, 13.802], [1.689, 9.894, 7.262], [1.978, 3.761, 7.528], [10.292, 4.737, 11.707], [5.614, 6.363, 11.02], [3.549, 8.567, 5.982], [7.71, 10.076, 7.918], [3.491, 9.982, 11.653], [1.182, 5.514, 11.378], [2.926, 2.761, 8.397], [8.186, 3.61, 5.232], [1.425, 3.113, 6.143], [5.864, 8.84, 9.837], [8.524, 9.068, 11.239], [9.752, 0.802, 13.84], [5.785, 7.999, 11.235], [8.887, 2.65, 12.237], [5.29, 9.738, 14.151], [0.886, 8.476, 11.597], [9.304, 6.249, 5.489], [7.235, 2.443, 5.907], [7.643, 9.903, 6.308], [7.726, 0.898, 5.616], [8.857, 3.438, 9.709], [2.398, 4.645, 12.031], [0.268, 4.088, 5.572], [0.856, 7.983, 5.674], [8.237, 4.861, 23.715], [0.281, 9.156, 15.666], [1.692, 3.108, 23.339], [5.814, 9.134, 16.555], [8.234, 1.362, 23.711], [0.221, 10.11, 21.954], [9.607, 8.359, 22.24], [6.49, 0.007, 18.715], [6.1, 6.746, 18.182], [0.219, 3.111, 21.952], [5.422, 8.691, 18.558], [0.937, 6.953, 18.913], [6.053, 7.067, 14.954], [2.944, 10.116, 21.756], [9.314, 10.172, 18.086], [1.693, 10.11, 23.341], [1.693, 6.608, 23.335], [6.944, 6.609, 23.343], [4.13, 1.401, 20.04], [2.688, 2.961, 19.545], [4.359, 8.361, 22.237], [2.751, 10.242, 19.653], [2.987, 8.361, 23.707], [8.173, 9.928, 19.678], [7.934, 6.673, 19.561], [9.35, 8.288, 20.105], [6.94, 3.109, 23.34], [6.623, 2.816, 18.593], [0.152, 1.169, 18.522], [7.478, 6.371, 16.389], [0.544, 1.36, 23.767], [6.764, 8.367, 20.017], [2.987, 4.859, 23.706], [9.607, 1.36, 22.24], [5.166, 1.473, 18.104], [5.796, 8.363, 23.768], [5.469, 3.108, 21.949], [2.041, 5.527, 14.424], [9.073, 1.34, 20.08], [8.625, 5.881, 14.931], [8.26, 3.388, 19.601], [2.946, 6.611, 21.751], [3.813, 8.31, 19.925], [5.472, 6.611, 21.953], [4.354, 1.359, 22.24], [0.546, 4.862, 23.765], [8.434, 7.677, 17.702], [8.195, 10.11, 21.756], [6.942, 10.11, 23.34], [9.605, 4.86, 22.24], [8.237, 8.36, 23.713], [5.424, 4.764, 18.471], [0.546, 8.357, 23.766], [2.687, 6.371, 19.643], [0.04, 5.131, 18.205], [1.482, 1.358, 20.125], [0.371, 6.66, 16.529], [8.191, 9.909, 15.561], [9.424, 5.078, 20.135], [8.194, 6.61, 21.757], [0.222, 6.609, 21.946], [5.795, 4.859, 23.764], [4.027, 10.206, 18.108], [4.086, 4.833, 20.122], [4.358, 4.859, 22.235], [5.793, 1.359, 23.766], [2.94, 3.105, 21.752], [2.986, 1.361, 23.715], [1.245, 9.755, 18.535], [8.191, 3.113, 21.756], [9.911, 3.104, 18.436], [5.473, 10.111, 21.947], [10.384, 8.383, 17.758], [10.44, 5.274, 14.932], [6.525, 0.363, 15.175], [9.784, 10.428, 15.384], [1.288, 2.592, 15.864], [6.829, 4.955, 19.939], [1.908, 2.041, 17.781], [2.377, 6.362, 16.225], [8.476, 5.205, 17.878], [3.558, 6.072, 17.86], [5.815, 3.456, 15.025], [1.568, 4.61, 19.519], [4.112, 3.232, 18.075], [7.454, 2.16, 14.396], [2.276, 2.913, 14.21], [6.16, 4.713, 16.475], [3.443, 7.948, 15.562], [5.038, 8.391, 15.191], [4.43, 4.304, 13.938], [10.355, 1.232, 16.39], [5.401, 1.728, 16.094], [9.96, 3.312, 14.622]]}, "structure_after_r2SCAN": {"cell_angstrom": [10.5, 10.5, 29.0], "elements": "O O O Si O O Si Si O O O O O O Si O O Si Si O O O Si O O Si Si Si Si O O O Si Si O O O O O O O O O Si O Si O O O O O O Si Si Si O Si O Si O Si O O Si O Si Si O O O O O O O Hf O O O Hf O O O Hf O O O O Hf Hf Hf O Hf Hf Hf O Hf Hf O Hf O Hf Hf O O O Hf Hf O O O O O Hf O O O Hf O O O Hf Hf O Hf O Hf Hf O O O O O O O O O Hf O O O O O O O Sc Sc Sc V Sc O O Sc O O Sc O O O O O O V O O O O", "tags": "0010101110110011100001100000111101010111100011001100110001111111000011002121222112111212221121211121112122122111121222122221211111122211222212121111111111111111111111", "positions_angstrom": [[1.993, 1.491, 8.827], [4.124, 2.274, 7.43], [2.076, 9.571, 12.181], [9.264, 4.665, 5.906], [8.862, 8.534, 9.704], [5.684, 2.677, 5.398], [4.967, 10.216, 9.417], [2.277, 4.386, 13.61], [8.33, 0.123, 10.614], [8.797, 4.752, 7.46], [7.316, 8.34, 11.919], [0.957, 5.784, 9.721], [2.145, 7.383, 7.89], [10.11, 0.345, 8.582], [6.216, 4.952, 10.679], [9.962, 8.987, 12.065], [5.489, 3.595, 11.287], [0.971, 0.713, 7.819], [4.201, 2.12, 5.824], [4.209, 0.537, 5.462], [8.827, 8.846, 5.915], [3.574, 3.136, 9.816], [8.782, 10.08, 9.111], [0.707, 1.694, 6.536], [6.186, 9.282, 5.895], [2.077, 8.446, 6.657], [9.853, 7.606, 6.225], [4.667, 9.713, 6.283], [4.638, 2.29, 10.74], [4.639, 8.689, 12.067], [7.606, 5.022, 11.5], [6.607, 4.65, 9.106], [0.854, 7.152, 8.855], [8.826, 3.994, 11.24], [7.365, 2.613, 7.529], [1.138, 7.026, 12.064], [4.688, 10.034, 7.871], [3.601, 10.047, 10.256], [0.147, 4.683, 16.502], [0.994, 8.396, 9.934], [4.094, 1.281, 11.96], [10.065, 7.369, 7.851], [2.804, 2.816, 5.251], [7.881, 3.848, 8.447], [5.493, 1.238, 9.798], [8.308, 2.462, 13.699], [1.689, 9.894, 7.262], [1.978, 3.761, 7.528], [10.083, 4.875, 11.759], [5.593, 6.452, 10.898], [3.549, 8.567, 5.982], [7.71, 10.076, 7.918], [3.64, 10.08, 11.915], [1.001, 5.574, 11.344], [2.926, 2.761, 8.397], [8.186, 3.61, 5.232], [1.425, 3.113, 6.143], [5.929, 8.969, 9.85], [8.579, 9.091, 11.225], [8.69, 0.956, 14.043], [5.851, 8.052, 11.192], [8.594, 2.678, 12.126], [4.048, 10.188, 13.802], [0.966, 8.557, 11.554], [9.304, 6.249, 5.489], [7.235, 2.443, 5.907], [7.643, 9.903, 6.308], [7.726, 0.898, 5.616], [8.848, 3.473, 9.7], [2.131, 4.6, 11.968], [0.268, 4.088, 5.572], [0.856, 7.983, 5.674], [7.242, 5.472, 23.553], [-1.076, 9.379, 15.715], [0.698, 3.72, 23.177], [4.464, 9.47, 16.288], [7.24, 1.973, 23.549], [-0.774, 10.721, 21.792], [8.613, 8.97, 22.079], [5.515, 0.505, 18.374], [5.209, 7.298, 18.014], [-0.776, 3.722, 21.79], [4.391, 9.224, 18.334], [-0.001, 7.467, 18.73], [5.381, 7.618, 14.728], [1.949, 10.727, 21.594], [8.259, 10.755, 17.803], [0.698, 10.72, 23.18], [0.699, 7.219, 23.173], [5.949, 7.22, 23.181], [3.215, 2.003, 19.877], [1.783, 3.55, 19.416], [3.364, 8.972, 22.076], [1.778, 10.897, 19.481], [1.993, 8.972, 23.546], [7.107, 10.53, 19.519], [6.943, 7.231, 19.413], [8.36, 8.947, 19.888], [5.945, 3.72, 23.178], [5.64, 3.349, 18.486], [-0.803, 1.738, 18.425], [6.606, 6.804, 16.234], [-0.45, 1.971, 23.606], [5.767, 8.96, 19.819], [1.993, 5.47, 23.544], [8.612, 1.97, 22.078], [4.222, 2.046, 17.848], [4.801, 8.974, 23.606], [4.474, 3.719, 21.788], [1.228, 5.508, 14.314], [8.062, 1.888, 19.91], [7.587, 5.799, 14.884], [7.282, 3.983, 19.433], [1.951, 7.222, 21.59], [2.826, 8.911, 19.748], [4.477, 7.222, 21.791], [3.36, 1.97, 22.078], [-0.448, 5.473, 23.603], [7.569, 8.097, 17.553], [7.2, 10.721, 21.595], [5.948, 10.721, 23.178], [8.61, 5.471, 22.078], [7.243, 8.97, 23.551], [4.471, 5.337, 18.327], [-0.448, 8.968, 23.604], [1.732, 6.945, 19.482], [-0.906, 5.605, 18.016], [0.508, 1.988, 20.044], [-0.51, 6.95, 16.275], [6.852, 10.52, 15.587], [8.472, 5.674, 19.976], [7.199, 7.221, 21.595], [-0.773, 7.22, 21.784], [4.8, 5.47, 23.603], [3.038, 10.808, 17.927], [3.109, 5.412, 19.968], [3.364, 5.47, 22.074], [4.798, 1.97, 23.604], [1.946, 3.716, 21.591], [1.991, 1.972, 23.554], [0.195, 10.32, 18.518], [7.196, 3.724, 21.594], [8.965, 3.631, 18.323], [4.479, 10.722, 21.785], [9.424, 8.875, 17.778], [9.534, 5.463, 14.8], [5.453, 0.953, 14.628], [8.561, 10.78, 15.73], [0.578, 2.884, 15.758], [5.85, 5.527, 19.818], [1.092, 2.415, 17.746], [1.485, 6.55, 16.027], [7.504, 5.64, 17.79], [2.647, 6.671, 17.72], [5.411, 4.044, 14.881], [0.631, 5.164, 19.328], [3.156, 3.818, 17.868], [6.681, 2.584, 14.031], [1.778, 2.974, 14.196], [5.243, 5.285, 16.402], [2.589, 7.944, 15.018], [4.081, 8.715, 14.826], [3.835, 4.591, 13.962], [9.587, 1.602, 16.352], [4.719, 2.29, 15.876], [9.271, 3.491, 14.508]]}, "run_times": ["melt and quench of 2 cells with the learned potential PET-MAD, 64 runs (166 atoms): 2,687 to 6,491 s each on 4 vCPUs (AMD EPYC, Intel Xeon).", "r²SCAN relaxation, 128 runs (166 atoms): 112 to 1,077 s each on 16 vCPUs (AMD EPYC, Intel Xeon).", "HSE06 single point, 4 runs (166 atoms): 555 to 1,062 s each on 16 vCPUs (AMD EPYC, Intel Xeon)."]}